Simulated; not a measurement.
{"subject": "Segregation of Ag to the coincidence interface of Cu(111) with Al-terminated wurtzite AlN(0001)", "series": ["Guests at the coincidence interface of Cu(111) with Al-terminated wurtzite AlN(0001), in which the guest changes", "Ag at the interfaces of Cu (fcc), in which the other material or the faces that meet changes"], "method": "Plane-wave PAW r²SCAN, at a cutoff of 510 eV, with no spin–orbit coupling, zero-point energy or entropy. The periodic cell has 163 sites and one guest for every 0.72 nm² of the interface, 9.1 Å from its images. Its size is fixed, and its second interface, whose atoms are held, is 14.5 Å away across the Cu. The learned potential PET-MAD proposed forms at the interface from 25 starts. r²SCAN relaxed 7 of those forms, mostly the likeliest to be lowest. The perfect crystal, in a cell of 108 sites, was searched likewise. The starts had the guest both on sites and in holes, and an atom that it replaces goes to the perfect crystal. A guest beside a vacancy wasn't tried, and a large one may lie lower there. Nor was it tried on the sites of the AlN or inside that, where it may lie lower. Relaxations ran to 0.015 eV/Å, looser than the program's default, on 6 k-points with a Gaussian smearing of 0.25 eV. Each energy is a single point on 34 k-points, at a smearing of 0.15 eV, with a search for lower electronic states, extrapolated to no smearing. In those the program solves a few k-points and interpolates to the rest, which isn't its default, and the search's trials take a coarser mesh. The other cells' meshes are about as dense. The other methods are such single points on r²SCAN's lowest structures, scaled to their own volume of Cu: PBEsol (480 eV, lengths × 0.9964) and RPBE (480 eV, lengths × 1.0269). Neighbours are an element's atoms up to 1.25 times as far as its nearest. A segregation energy is a form's energy less that of the guest's lowest form in the perfect crystal, so a negative one means that the interface binds it. Whether the guest would dissolve or precipitate isn't tested.", "known_errors": "In our tests on 6 cases at interfaces, twice the area moved the lowest segregation energy by 0.04 eV on average (8% of the mean size, and at most 0.11 eV), and the change in the work of separation by 0.07 eV on average (8% of the mean size, and at most 0.18 eV). Harder searches on other potentials found a form over 0.05 eV lower, in the bulk or at the interface, in none of 20 random cases, and on the faces in 4 of 20. None of those tests had a compound wire or SiO2. ", "lab_check": "Too few measurements could be compared to pass or fail our segregation energies at interfaces. Against the only one, a loosely measured enthalpy at Al's interface with Al₂O₃, r²SCAN bound the guest too weakly, by 57% of the measured size.", "clean_interface": {"method": "r²SCAN", "surface_cells_of_wire_and_partner": [13, 9], "angle_between_their_shortest_lattice_vectors_deg": 13.9, "wire_strain_percent": 0, "partner_principal_strains_percent": [-2.2, -2.2], "wire_thickness_A": 14.5, "partner_thickness_A": 10.4, "wire_atoms_in_a_full_layer": 13, "wire_atoms_added_at_the_interface": 0, "wires_outer_layers": [{"atoms": 13, "spacing_from_the_partners_first_layer_A": 2.35}], "pairs_across_the_interface": {"Cu-Al": {"shortest_A": 2.49, "within_3.04_A": {"pairs_per_nm2": 26.4, "mean_A": 2.69}}, "Cu-N": {"shortest_A": 2.97}}, "work_of_separation_J_m2": 3.15, "work_of_parting_one_layer_within_the_wire_J_m2": 2.78, "found_by": "learned potentials' searches over translations and the number of the wire's atoms, with the lowest forms relaxed in r²SCAN. The orientation and termination were chosen, and the interface was kept sharp."}, "in_the_perfect_crystal": [{"form": "in place of Cu", "r²SCAN": {"site_without_the_guest": {"neighbours": "12 Cu at a mean 2.53 Å", "Voronoi_volume_A3": 11.4}, "guest_to_neighbours_A": {"Cu": [2.59, 2.59, 2.59, 2.59, 2.59, 2.59, 2.59, 2.59, 2.59, 2.59, 2.59, 2.59]}, "guest_Voronoi_volume_A3": 12.3, "largest_move_of_the_host_A": 0.06, "guest_Bader_charge_e": -0.17, "guest_Hirshfeld_moment_muB": 0.0}, "PBEsol": {"guest_Hirshfeld_moment_muB": 0.0}, "RPBE": {"guest_Hirshfeld_moment_muB": 0.0}}], "at_the_interface": [{"form": "in place of Cu, 1.1 Å from the plane (the roomiest site)", "such_places_per_nm2": 4.17, "r²SCAN": {"site_without_the_guest": {"neighbours": "9 Cu at a mean 2.55 Å, 3 Al at a mean 2.93 Å and 3 N at a mean 3.48 Å", "Voronoi_volume_A3": 12.8}, "guest_to_neighbours_A": {"Cu": [2.58, 2.6, 2.6, 2.6, 2.61, 2.61, 2.66, 2.68, 2.69], "Al": [2.74, 2.8, 3.12], "N": [3.2, 3.49, 3.55]}, "guest_Voronoi_volume_A3": 13.7, "largest_move_of_the_host_A": 0.14, "guest_Bader_charge_e": -0.52, "guest_Hirshfeld_moment_muB": 0.0, "segregation_energy_eV": -0.27}, "PBEsol": {"guest_Hirshfeld_moment_muB": 0.0}, "RPBE": {"guest_Hirshfeld_moment_muB": 0.0}}, {"form": "in place of Cu, 1.1 Å from the plane", "such_places_per_nm2": 4.17, "r²SCAN": {"site_without_the_guest": {"neighbours": "9 Cu at a mean 2.55 Å, 3 Al at a mean 2.90 Å and 1 N at a mean 2.97 Å", "Voronoi_volume_A3": 12.8}, "guest_to_neighbours_A": {"Cu": [2.58, 2.59, 2.6, 2.61, 2.61, 2.61, 2.67, 2.69, 2.69], "Al": [2.72, 2.79, 3.16], "N": [2.93]}, "guest_Voronoi_volume_A3": 13.6, "largest_move_of_the_host_A": 0.11, "guest_Bader_charge_e": -0.51, "guest_Hirshfeld_moment_muB": 0.0, "segregation_energy_eV": -0.25}}, {"form": "in place of Cu, 1.2 Å from the plane", "such_places_per_nm2": 4.17, "r²SCAN": {"site_without_the_guest": {"neighbours": "9 Cu at a mean 2.53 Å, 1 Al at a mean 2.55 Å and 4 N at a mean 3.72 Å", "Voronoi_volume_A3": 12.7}, "guest_to_neighbours_A": {"Cu": [2.58, 2.58, 2.59, 2.59, 2.61, 2.63, 2.65, 2.66, 2.66], "Al": [2.58, 3.11], "N": [3.23, 3.44, 3.88]}, "guest_Voronoi_volume_A3": 13.7, "largest_move_of_the_host_A": 0.17, "guest_Bader_charge_e": -0.54, "guest_Hirshfeld_moment_muB": 0.0, "segregation_energy_eV": -0.22}}, {"form": "in place of Cu, 1.2 Å from the plane", "such_places_per_nm2": 4.17, "r²SCAN": {"site_without_the_guest": {"neighbours": "9 Cu at a mean 2.53 Å, 1 Al at a mean 2.54 Å and 3 N at a mean 3.60 Å", "Voronoi_volume_A3": 12.6}, "guest_to_neighbours_A": {"Al": [2.56, 3.14], "Cu": [2.58, 2.58, 2.59, 2.59, 2.61, 2.62, 2.63, 2.64, 2.68], "N": [3.1, 3.66]}, "guest_Voronoi_volume_A3": 13.7, "largest_move_of_the_host_A": 0.11, "guest_Bader_charge_e": -0.53, "guest_Hirshfeld_moment_muB": 0.0, "segregation_energy_eV": -0.21}}, {"form": "in place of Cu, 1.3 Å from the plane", "such_places_per_nm2": 1.39, "r²SCAN": {"site_without_the_guest": {"neighbours": "9 Cu at a mean 2.51 Å and 1 Al at a mean 2.49 Å", "Voronoi_volume_A3": 12.3}, "guest_to_neighbours_A": {"Al": [2.53], "Cu": [2.58, 2.58, 2.59, 2.59, 2.59, 2.59, 2.62, 2.62, 2.62]}, "guest_Voronoi_volume_A3": 13.6, "largest_move_of_the_host_A": 0.15, "guest_Bader_charge_e": -0.53, "guest_Hirshfeld_moment_muB": 0.0, "segregation_energy_eV": -0.17}}, {"form": "in place of Cu, 3.2 Å from the plane", "such_places_per_nm2": 1.39, "r²SCAN": {"site_without_the_guest": {"neighbours": "12 Cu at a mean 2.55 Å", "Voronoi_volume_A3": 11.7}, "guest_to_neighbours_A": {"Cu": [2.59, 2.59, 2.59, 2.59, 2.59, 2.59, 2.63, 2.63, 2.63, 2.64, 2.64, 2.64]}, "guest_Voronoi_volume_A3": 12.6, "largest_move_of_the_host_A": 0.12, "guest_Bader_charge_e": -0.16, "guest_Hirshfeld_moment_muB": 0.0, "segregation_energy_eV": -0.11}}, {"form": "in place of Cu, 3.3 Å from the plane (the tightest site)", "such_places_per_nm2": 4.17, "r²SCAN": {"site_without_the_guest": {"neighbours": "12 Cu at a mean 2.52 Å", "Voronoi_volume_A3": 11.4}, "guest_to_neighbours_A": {"Cu": [2.56, 2.57, 2.57, 2.57, 2.58, 2.59, 2.59, 2.59, 2.6, 2.6, 2.6, 2.62]}, "guest_Voronoi_volume_A3": 12.3, "largest_move_of_the_host_A": 0.12, "guest_Bader_charge_e": -0.18, "guest_Hirshfeld_moment_muB": 0.0, "segregation_energy_eV": 0.03}}], "lowest_form": {"segregation_energy_eV": {"r²SCAN": -0.27, "PBEsol": -0.26, "RPBE": -0.28}, "agreement": "The methods agree on the sign. In r²SCAN, PBEsol and RPBE the interface binds the guest. They span 0.02 eV, or 7% of the largest."}, "cohesion": {"method": "The cell is parted between its two materials by 13 Å of vacuum, with a dipole correction, and relaxed. The change in the work of separation is the guest's energy on the faces less that in its lowest form at the interface (Rice and Wang's measure), so a positive one strengthens it and a negative one embrittles it. This is ideal brittle parting, with no plasticity, and it matters only as far as the guest gathers there. r²SCAN relaxed 4 of the potential's forms on the faces. The two materials stay joined at the cell's second interface.", "lab_check": "This sort missed its lab check, of the sign of a guest's effect on adhesion. With the guest in the lowest form that counted on either face, r²SCAN (in some cases r²SCAN+rVV10) had the right sign in 12 of 13 cases where it lowers a measured adhesion, and in 6 of 11 where it raises one (3 of 11 before we found values on oxides' faces unsound, and stopped counting them). With the guest kept on the wire's face those were 9 of 13 and 9 of 11. Most of the measurements are loose, and a bare face can be far more reactive than a real one.", "doubts": ["Some of these results are doubtful; see the notes after them."], "with_the_guest_on_the_face_of_the_wire": {"form": "in place of Cu, 0.3 Å beyond the outermost plane of the face of Cu", "r²SCAN": {"site_without_the_guest": {"neighbours": "9 Cu at a mean 2.52 Å"}, "guest_off_that_site_A": 0.31, "guest_to_neighbours_A": {"Cu": [2.6, 2.61, 2.61, 2.61, 2.61, 2.61, 2.75, 2.75, 2.75]}, "largest_move_of_the_host_A": 0.08, "guest_Bader_charge_e": -0.13, "guest_Hirshfeld_moment_muB": 0.0, "change_in_work_function_eV": -0.01, "segregation_energy_eV": -0.58}, "PBEsol": {"guest_Hirshfeld_moment_muB": 0.0}, "RPBE": {"guest_Hirshfeld_moment_muB": 0.0}, "change_in_work_of_separation_eV_per_guest": {"r²SCAN": -0.31, "PBEsol": -0.28, "RPBE": -0.23}, "at_this_coverage": {"r²SCAN": {"J_m2": -0.07, "percent_of_the_clean_work": -2.2}}, "agreement": "The methods agree on the sign. In r²SCAN, PBEsol and RPBE it lowers the work of this parting, which isn't the easiest. They span 0.08 eV, or 26% of the largest."}, "with_the_guest_on_the_face_of_the_other_material": {"form": "added, 2.0 Å beyond the outermost plane of the face of AlN", "r²SCAN": {"guest_to_neighbours_A": {"Al": [2.63, 2.64, 2.65], "N": [3.26, 3.28, 3.29]}, "largest_move_of_the_host_A": 0.3, "guest_Bader_charge_e": -1.01, "guest_Hirshfeld_moment_muB": 0.19, "change_in_work_function_eV": -1.15, "segregation_energy_eV": -0.63}, "PBEsol": {"guest_Hirshfeld_moment_muB": 0.03}, "RPBE": {"guest_Hirshfeld_moment_muB": 0.12}, "change_in_work_of_separation_eV_per_guest": {"r²SCAN": -0.36, "PBEsol": -0.53, "RPBE": -0.69}, "at_this_coverage": {"r²SCAN": {"J_m2": -0.08, "percent_of_the_clean_work": -2.5}}, "agreement": "The methods agree on the sign. In r²SCAN, PBEsol and RPBE it lowers the work of separation of the interface. They span 0.33 eV, or 48% of the largest."}, "notes_on_the_results": {"doubts": ["In r²SCAN, PBEsol and RPBE, on the faces, the cell without the guest is magnetic, and the guest can change its moments.", "The clean Cu parts more easily within itself, so this isn't where the joint would break, and its own atoms may also gain by staying on the other face."]}}, "structure": {"about": "The lowest form at the interface, relaxed in r²SCAN, in Å, from the guest outwards. The interface is normal to z.", "cell": [[8.849, 2.19, 0.0], [-6.321, 6.569, 0.0], [0.0, 0.0, 24.834]], "atoms": "Ag 0.00 0.00 0.00; Cu 1.29 -2.23 -0.07; Cu -2.59 -0.01 -0.17; Cu 2.59 0.04 -0.17; Cu 1.28 2.26 -0.09; Cu -1.32 2.25 -0.09; Cu -1.31 -2.25 -0.13; Cu -0.02 -1.46 -2.22; Cu 1.26 0.76 -2.24; Cu -1.29 0.76 -2.24; Al -0.04 1.54 2.26; Al -0.88 -1.38 2.27; Al 2.07 -0.67 2.24; N -1.31 0.32 2.90; N 1.65 1.04 2.89; N 0.81 -1.88 2.90; Cu 2.50 -1.43 -2.22; Cu -0.02 2.92 -2.21; Cu -2.53 -1.44 -2.25; Al -3.00 0.81 2.23; Al 2.89 2.26 2.23; Cu 3.77 -2.15 -0.16; N -0.45 3.25 2.90; Cu -3.80 2.19 -0.04; Al 1.23 -3.58 2.23; Cu 1.25 -3.64 -2.17; N -2.15 -2.60 2.89; Cu 2.51 2.94 -2.20; Cu -1.28 -3.66 -2.21; Cu -3.80 0.76 -2.22; Cu -2.55 2.94 -2.21; Cu 3.79 0.76 -2.26; Cu 1.25 -0.70 -4.28; Cu -1.27 -0.70 -4.29; Cu -0.02 1.49 -4.28; N 3.75 -1.16 2.88; Al -1.31 0.32 4.80; Cu -5.06 0.02 -0.15; Cu 5.05 0.01 -0.24; N -3.41 2.50 2.89; Cu -0.01 -2.90 -4.26; N -4.27 -0.41 2.88; Al 1.65 1.04 4.80; Cu 2.51 1.49 -4.29; Cu -2.55 1.49 -4.28; Al 0.81 -1.88 4.80; Al 5.01 0.07 2.25; Al 4.18 -2.87 2.23; N -0.04 1.53 5.41; N -0.88 -1.39 5.41; Cu 5.04 -1.45 -2.26; Cu 2.51 -2.90 -4.26; Cu 3.77 -0.71 -4.29; Cu -2.54 -2.90 -4.29; Cu 1.24 3.67 -4.27; Cu -3.80 -0.70 -4.29; Cu -1.28 3.67 -4.28; Al -0.46 3.24 4.80; N 2.07 -0.66 5.41; Al -2.14 -2.61 4.80; Al 3.75 -1.15 4.79; N -2.99 0.80 5.41; Cu -0.02 0.04 -6.34; Al -3.41 2.50 4.79; Al -4.26 -0.41 4.79; N 2.91 2.26 5.41; N 1.23 -3.58 5.41; Cu 6.28 -2.19 -0.16; Cu -6.33 2.19 -0.04; Cu -5.08 1.49 -4.26; Cu 1.25 -2.16 -6.33; Cu -1.28 -2.15 -6.34; Cu 2.51 0.04 -6.34; Cu 1.24 2.23 -6.34; Cu -2.54 0.03 -6.35; Cu -1.28 2.22 -6.34; N -6.36 1.78 2.89; N 5.02 0.07 5.40; N 4.18 -2.85 5.41; Al -0.03 1.53 7.30; Al -0.87 -1.39 7.31; Al 2.07 -0.66 7.31; Cu 3.77 -2.16 -6.34; Cu -3.81 2.22 -6.33; Al 7.14 -2.11 2.23; Al -2.98 0.80 7.31; N -1.29 0.31 7.92; Cu 5.04 0.03 -6.35; Cu -5.07 0.04 -6.34; Al -6.36 1.77 4.79; N 1.65 1.04 7.92; Al 2.91 2.26 7.31; N 0.81 -1.88 7.93; Al 1.23 -3.58 7.30; Cu -0.03 -1.41 -8.39; Cu 1.24 0.77 -8.40; Cu -1.28 0.78 -8.40; N -0.46 3.22 7.92; N -2.14 -2.61 7.90; N 3.76 -1.15 7.90; Al 5.02 0.07 7.30; Cu 2.51 -1.41 -8.40; Al 4.18 -2.86 7.31; Cu -2.55 -1.42 -8.41; Cu -0.02 2.96 -8.40; N -4.25 -0.42 7.90; N -3.41 2.50 7.93; Cu 6.30 -2.16 -6.34; N 7.13 -2.12 5.41; Cu 1.24 -3.61 -8.38; Cu -1.29 -3.61 -8.40; Cu -6.34 2.22 -6.33; Cu 2.50 2.95 -8.39; Cu -3.81 0.77 -8.40; Cu 3.77 0.77 -8.42; Cu -2.54 2.97 -8.39; Cu 5.04 -1.41 -8.41; Al -1.29 0.30 9.83; Al 1.66 1.04 9.83; Al 0.81 -1.89 9.83; N -6.35 1.78 7.93; Al -0.45 3.23 9.83; Al -2.14 -2.61 9.80; Al 7.13 -2.12 7.31; N -0.87 -1.40 10.41; Cu 1.22 -0.68 -10.46; Al 3.76 -1.15 9.80; Cu -0.03 1.52 -10.46; Cu -1.32 -0.64 -10.48; N -0.03 1.52 10.49; N 2.08 -0.66 10.41; Al -4.24 -0.42 9.80; Al -3.40 2.50 9.83; Cu -0.04 -2.84 -10.43; N -2.98 0.79 10.41; Cu 2.49 1.47 -10.48; Cu -2.55 1.54 -10.46; N 2.92 2.26 10.41; Cu 2.53 -2.86 -10.43; Cu 1.25 3.69 -10.46; N 1.23 -3.58 10.51; Cu -2.54 -2.84 -10.51; Cu 3.78 -0.69 -10.51; Cu -1.24 3.71 -10.48; Cu -3.84 -0.67 -10.51; N 5.03 0.06 10.33; N 4.18 -2.85 10.41; Cu -5.09 1.49 -10.43; Al -6.35 1.77 9.83; Cu -0.02 0.11 12.31; Cu -1.23 -1.98 12.31; Cu 2.48 -0.08 12.29; Cu 1.19 2.24 12.31; Cu -1.26 2.22 12.31; Cu -2.68 0.15 12.29; Cu 1.29 -2.18 12.39; N 7.13 -2.13 10.41; Cu 3.86 -2.26 12.31; Cu -3.90 2.23 12.39; Cu 5.03 0.06 12.29; Cu -5.25 0.05 12.31; Cu 6.42 -2.07 12.29; Cu -6.34 2.33 12.39"}, "run_times": ["relaxations with the learned potential PET-MAD, which propose the guest's sites, 3 runs (108 to 163 atoms): 132 to 423 s each on 16 vCPUs (AMD EPYC).", "r²SCAN relaxation, 13 runs (108 to 163 atoms): 95 to 806 s each on 8 vCPUs (AMD EPYC, Intel Xeon).", "r²SCAN single point, with a search for lower electronic states, in the DFT code (108 atoms): 36 s on one H200.", "r²SCAN single point, with a search for lower electronic states, in the DFT code, 9 runs (108 to 163 atoms): 894 to 2,019 s each on 16 vCPUs (AMD EPYC, Intel Xeon).", "PBEsol stresses of the perfect crystal, for its lattice, in the DFT code (1 atoms): 4 s on 16 vCPUs (AMD EPYC).", "PBEsol single point, with a search for lower electronic states, in the DFT code, 2 runs (108 to 163 atoms): 367 to 1,280 s each on 16 vCPUs (AMD EPYC).", "PBEsol single point, with a search for lower electronic states, in the DFT code (108 atoms): 22 s on one H200.", "RPBE stresses of the perfect crystal, for its lattice, in the DFT code (1 atoms): 5 s on 16 vCPUs (AMD EPYC).", "RPBE single point, with a search for lower electronic states, in the DFT code, 2 runs (108 to 163 atoms): 416 to 854 s each on 16 vCPUs (AMD EPYC, Intel Xeon).", "RPBE single point, with a search for lower electronic states, in the DFT code, 5 runs (108 to 164 atoms): 30 to 156 s each on one H100.", "PBEsol single point, with a search for lower electronic states, in the DFT code, 4 runs (163 to 164 atoms): 35 to 79 s each on one H100.", "r²SCAN relaxation, 6 runs (163 to 164 atoms): 26 to 48 s each on one H100.", "r²SCAN single point, with a search for lower electronic states, in the DFT code, 3 runs (163 to 164 atoms): 97 to 233 s each on one H100."]}